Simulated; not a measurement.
{"reaction": "Pt(hfac)2 + H2O → Pt(OH)(hfac) + Hhfac", "what": "Exchange of hfac in bis(hexafluoroacetylacetonato)platinum with H2O, in the gas", "ligands": {"hfac": "hexafluoroacetylacetonato", "OH": "hydroxo"}, "about": "Each species is calculated as one uncharged molecule in vacuum, in its lowest form found, whatever its form in a real solid, liquid or vapour. Molecules are chosen to fill series, and some have never been made.", "series": ["Exchange of hfac in M(hfac)2 with H2O, in the gas", "Exchange of X in PtX2 with H2O, in the gas"], "method": {"program": "The DFT code, in Gaussian basis sets, with all electrons and scalar relativity (X2C).", "structures": "Shapes, conformers and spins were searched with the learned potential OrbMol-v2. The lowest few of each spin were then relaxed in PBE0-D3(BJ), which also gave the harmonic vibrations. That used x2c-TZVPPall on C and H, and the energies' basis on other atoms.", "energies": "Single points on those structures, each with a search for lower electronic states, in x2c-TZVPPall (quadruple zeta from K on) with added diffuse functions, and with no counterpoise correction. Open shells are unrestricted, and so is a singlet where that lowers it. Each species has the spin that is lowest in ωB97M-V, which is the main method. ωB97M(2) is a double hybrid. Its second-order term can fail badly for a partly filled d shell, above all in the first row.", "thermal_terms": "An ideal gas at 1 bar, of rigid rotors with PBE0-D3(BJ)'s unscaled harmonic vibrations. The entropy of modes under about 100 cm⁻¹ is damped by Grimme's formula. Only one conformer counts, so entropies and free energies of floppy molecules are rough. All the methods share these terms, and the spin–orbit shift.", "charges_and_bond_orders": "Intrinsic charges and spin populations come from the DFT code's own form of intrinsic atomic orbitals, and bond orders are Wiberg–Mayer indices in similar orbitals.", "spin_orbit_coupling": "Its shift is that of self-consistent two-component PBE0, in a triple-zeta basis with spin–orbit core potentials on heavy atoms. A light degenerate radical has its first-order lowering instead, and a free F, Cl or Br atom has its hydride's shift plus that lowering (an atom's from the DFT code's built-in PBE atom)."}, "check_against_measurements": "This reaction counts as unchecked, as the check had too few cases like it. On 30 measured exchange enthalpies (nearly all the mean, per ligand, of replacing all of a centre's halides, methyls or hydrides with HF or water), ωB97M-V is off by a mean of 5 kJ/mol (11%), and passes the marks that were set beforehand.", "check_of_the_search": "Of 139 random reactions that were searched again, with 2.5 times the effort and other random starts, 0 of 263 species and 2 of 32 saddles came out over 4 kJ/mol lower. The largest fall in a barrier was 41 kJ/mol (13%). The reaction enthalpies moved by a mean of 0.1 kJ/mol (0.04%). That leaves out 1 whose repeat hadn't ended.", "products_less_reactants": {"enthalpy_at_298_K_kJ_per_mol": {"ωB97M-V": 214.1, "PBE0-D3(BJ)": 213.8, "r²SCAN-D4": 215.6, "ωB97M(2)": 226.2}, "agreement": "The 4 values agree on its sign. They span 12 kJ/mol, or 6% of ωB97M-V's.", "its_parts_kJ_per_mol": {"ωB97M-V electronic energy": 221.9, "spin–orbit shift": -7.2, "PBE0-D3(BJ) zero-point energy": 3.7, "heating to 298 K": -4.3}, "PBE0-D3(BJ)_entropy_at_298_K_J_per_mol_K": 85, "ωB97M-V_Gibbs_energy_at_1_bar_kJ_per_mol": {"298 K": 189, "500 K": 171, "700 K": 153}, "D3(BJ)_dispersion's_part_of_PBE0's_value_kJ_per_mol": 10.1}, "barrier": {"path": "One step, in the reactant's spin, in which one molecule of the co-reactant binds to the centre, and passes a hydrogen to the leaving ligand's donor atom. No other mechanism was searched, and one may be faster. Any complex of the two reactants isn't calculated here. Where a Lewis acid meets a base such as NH3 or H2O, the barrier from their complex can be higher by 100 kJ/mol or more.", "no_result": "In 32 tries the learned potential OrbMol-v2 found no saddle point that joins these reactants and products. That doesn't show that there is none."}, "species": [{"species": "Pt(hfac)2", "name": "bis(hexafluoroacetylacetonato)platinum", "formula": "C10H2F12O4Pt", "spin": "singlet", "spins_tried": ["singlet", "triplet"], "starts_relaxed": {"by the learned potential": 38, "by DFT, until clearly higher": 6}, "in_PBE0-D3(BJ)": {"bonds_to_the_centre": [{"ligand": "hfac", "count": 2, "binds": "by 2 of its 2 possible donor atoms", "distances_Å": {"Pt–O": [1.972, 1.972]}, "sum_of_those_bonds'_orders": 0.89, "ligand's_intrinsic_charge_e": -0.44}], "angles_degrees": {"O–Pt–O": [85, 95, 180]}, "centre's_charge_e": {"intrinsic": 0.89, "Bader": 1.06}, "dipole_moment_D": 0.0, "highest_filled_level_eV": -7.6, "orbital_gap_eV": 4.24, "zero_point_energy_kJ_per_mol": 359.9, "entropy_at_298_K_J_per_mol_K": 696, "strongest_harmonic_infrared_bands_[cm⁻¹,km/mol]": [[1213, 974], [1243, 977], [1284, 896], [1520, 386], [1661, 550]], "atoms_Å": "Pt 0.000 0.000 0.000; F -3.656 1.560 2.353; C -3.922 1.099 1.134; F -4.841 1.891 0.583; F -4.443 -0.120 1.250; C -2.635 1.042 0.300; O -1.768 0.294 0.822; C -2.557 1.776 -0.877; C -1.435 1.786 -1.695; C -1.449 2.633 -2.974; F -0.478 3.542 -2.928; F -1.249 1.859 -4.036; F -2.606 3.272 -3.138; O -0.344 1.176 -1.545; H -3.409 2.366 -1.169; F 4.442 0.119 -1.255; C 3.922 -1.100 -1.133; F 4.842 -1.889 -0.581; F 3.655 -1.566 -2.350; C 2.636 -1.042 -0.299; O 1.769 -0.293 -0.821; C 2.557 -1.776 0.877; C 1.435 -1.786 1.695; C 1.448 -2.633 2.975; F 2.604 -3.276 3.137; F 0.474 -3.538 2.934; F 1.255 -1.855 4.037; O 0.343 -1.177 1.544; H 3.408 -2.367 1.169"}}, {"species": "H2O", "name": "water", "formula": "H2O", "smiles": "O", "spin": "singlet"}, {"species": "Pt(OH)(hfac)", "name": "(hexafluoroacetylacetonato)(hydroxo)platinum", "formula": "C5H2F6O3Pt", "spin": "singlet", "spins_tried": ["singlet", "triplet"], "starts_relaxed": {"by the learned potential": 66, "by DFT, until clearly higher": 6}, "in_PBE0-D3(BJ)": {"bonds_to_the_centre": [{"ligand": "OH", "count": 1, "distances_Å": {"Pt–O": 1.889}, "bond_order": 0.81, "relaxed_force_constant_N_per_m": 357, "ligand's_intrinsic_charge_e": -0.44}, {"ligand": "hfac", "count": 1, "binds": "by 2 of its 2 possible donor atoms", "distances_Å": {"Pt–O": [1.942, 2.004]}, "sum_of_those_bonds'_orders": 0.97, "ligand's_intrinsic_charge_e": -0.41}], "angles_degrees": {"O–Pt–O": [90, 111, 159]}, "centre's_charge_e": {"intrinsic": 0.85, "Bader": 0.94}, "dipole_moment_D": 1.7, "highest_filled_level_eV": -7.33, "orbital_gap_eV": 3.91, "zero_point_energy_kJ_per_mol": 215.3, "entropy_at_298_K_J_per_mol_K": 523, "strongest_harmonic_infrared_bands_[cm⁻¹,km/mol]": [[1212, 501], [1245, 464], [1276, 506], [1591, 176], [1669, 176]], "atoms_Å": "Pt 0.000 0.000 0.000; O -0.302 0.028 1.864; H 0.116 0.779 2.296; F 0.780 -0.331 -5.233; C 1.191 -0.777 -4.047; F 1.045 -2.098 -4.027; F 2.486 -0.495 -3.925; C 0.405 -0.140 -2.893; O 0.751 -0.566 -1.769; C -0.573 0.811 -3.171; C -1.293 1.402 -2.155; C -2.375 2.437 -2.491; F -2.108 3.592 -1.888; F -3.562 2.009 -2.073; F -2.451 2.661 -3.801; O -1.210 1.222 -0.904; H -0.775 1.088 -4.191"}}, {"species": "Hhfac", "name": "hexafluoroacetylacetone (enol)", "formula": "C5H2F6O2", "smiles": "O=C(/C=C(\\O)C(F)(F)F)C(F)(F)F", "spin": "singlet"}], "run_times": ["search over shapes, conformers and spins, with the learned potential OrbMol-v2, 4 runs (3 to 29 atoms): 13 to 308 s each on 4 vCPUs (AMD EPYC, Intel Xeon).", "PBE0-D3(BJ) relaxations and vibrations, in the DFT code, 2 runs (17 to 29 atoms): 2,005 to 2,045 s each on 16 vCPUs (AMD EPYC).", "single points in four functionals, with PBE0's charges and bond orders, in the DFT code, 2 runs (17 to 29 atoms): 605 to 743 s each on 16 vCPUs (AMD EPYC).", "PBE0-D3(BJ) relaxations and vibrations, in the DFT code (3 atoms): 7 s on 4 vCPUs (AMD EPYC).", "single points in four functionals, with PBE0's charges and bond orders, in the DFT code (3 atoms): 13 s on 4 vCPUs (AMD EPYC).", "PBE0-D3(BJ) relaxations and vibrations, in the DFT code (15 atoms): 81 s on 8 vCPUs (AMD EPYC).", "single points in four functionals, with PBE0's charges and bond orders, in the DFT code (15 atoms): 58 s on 8 vCPUs (AMD EPYC).", "PBE0 single points without and with spin–orbit coupling, in the DFT code (29 atoms): 77 s on 16 vCPUs (AMD EPYC).", "PBE0 single points without and with spin–orbit coupling, in the DFT code (3 atoms): 3 s on 4 vCPUs (AMD EPYC).", "PBE0 single points without and with spin–orbit coupling, in the DFT code, 2 runs (15 to 17 atoms): 8 to 98 s each on 8 vCPUs (AMD EPYC).", "search for the saddle point, with the learned potential OrbMol-v2 (32 atoms): 1,428 s on 4 vCPUs (AMD EPYC)."]}